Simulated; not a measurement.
{"formula": "GdNi4P2", "space_group": "P4_2/mnm", "property": "altermagnetism and spin splitting", "method": {"name": "r²SCAN", "program": "The DFT code and BoltzTraP2 26.3.1", "known_error": "Its classing of a given order agreed with a second analysis for all 137 antiferromagnets in our tests, and r²SCAN overstated the largest splitting by 40% in the one metal that we set against photoemission (Yang et al., arXiv:2405.12575)."}, "notes": ["A mean splitting is over a k-mesh with points where symmetry allows no splitting, which in our tests made it typically 5% too low, and can hide most of a small one.", "The remaining notes are on the crystal's structure and ground state.", "r²SCAN can choose the wrong magnetic order in a metal."], "structure": {"cell": {"a": 7.098, "c": 3.575}, "sites": [["Gd", "2a", 0, 0, 0], ["Ni", "8i", 0.162, 0.5847, 0], ["P", "4f", 0.2791, 0.2791, 0]], "relaxed_in": "r²SCAN", "starting_structure": "a calculated one from the Open Quantum Materials Database"}, "values": {"is_altermagnet": true, "largest_spin_moment_within_a_sphere_μB": 7.01, "wave_type": "d", "mean_splitting_in_the_top_1_eV_of_filled_states_eV": 0.023, "mean_splitting_in_the_bottom_1_eV_of_empty_states_eV": 0.034, "largest_splitting_in_those_filled_states_eV": 0.138, "largest_spin_polarisation_of_a_current_percent": 24, "is_clearly_below_other_sorts_of_order": true, "best_other_order_less_best_altermagnet_meV_per_magnetic_atom": 4.2}, "ground_state": {"method": "r²SCAN", "program": "dft", "energy_above_hull_meV_per_atom": 17, "magnetic_order": "antiferromagnetic"}, "notes_on_the_results": {"notes": ["In the calculated order, spins are parallel out to 3.57 Å, and opposed in all of the Gd–Gd pairs at 5.33 Å and in none at 7.10 Å. The real crystal's pattern can be another.", "It is an altermagnet, of d-wave type. No translation or inversion takes one spin's atoms to the other's, but a fourfold screw rotation does. So the two spins' bands are split, with a sign that changes across two surfaces through Γ. Of the orders that were searched, the best that isn't an altermagnet lies 4.6 meV per Gd higher. That compares the best order of each sort on the structure and k-points of the search's rougher runs, and so leaves out what each gains by relaxing. An order that alternates from cell to cell is no altermagnet. For each of the 5 distinct ways to double the cell, the one that is most like this order was also run, with no atom moved from this order's own relaxed structure. The lowest of those, which alternates across the (100) planes, lies 4.2 meV per Gd higher. The energy that is given for the best other order counts the lowest of the doubled cells too.", "The splittings leave out spin–orbit coupling, and are between each band and the same band of the other spin at its k-point. The largest splitting found in the top 1 eV of the filled states is 0.14 eV, between −0.28 and −0.14 eV from the Fermi level, at a point near k = (0.25, 0.13, 0). Bands are paired in order of energy, which understates a splitting where they cross. By BoltzTraP2, at 300 K and with one relaxation time for both spins, a current is polarised by up to 24%, one way along [1 1 0] and the other way along [1 −1 0]. Here k is in the reciprocal axes of the conventional cell."]}, "run_times": {"this_property": ["BoltzTraP2, band interpolation and Boltzmann transport for one spin (14 atoms, 8 bands, 205 irreducible k-points): 3 s on 16 vCPUs (Intel Xeon).", "r²SCAN single point, 6 runs (spin-polarised): from 15 s (14 atoms, 320 k-points) to 49 s (28 atoms, 160 k-points) on 16 vCPUs (AMD EPYC), summing to 3.6 min.", "Together these used 58 vCPU-minutes."]}}